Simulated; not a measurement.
{"formula": "RhIn", "space_group": "Pm-3m", "property": "lattice thermal conductivity", "of": {"temperature_K": 300}, "method": {"name": "the phonons' Boltzmann equation with three-phonon, four-phonon and isotope scattering but none by electrons, and wave-like tunnelling between branches, on forces from r²SCAN", "program": "The DFT code, phono3py 4.13 and FourPhonon 1.3, with our own scripts for the force constants", "known_error": "In our test on six metals, against the lattice's part in published calculations that have the electrons' scattering, three came within 15% and three were about 2 to 4 times too high, and four carbides and nitrides that we checked for their high values were 4 to 9 times too high."}, "notes": ["The conductivity is a mean over directions, for the perfect lattice as it is at 0 K, whether or not that survives to this temperature.", "The force constants were fitted to the forces in 72 randomly displaced supercells, without the long-range forces of Born charges, which need a gap.", "In r²SCAN the crystal has no gap, or one of under 0.1 eV. Heat that electrons carry, which is most of a good metal's, is left out, and so is their scattering of phonons. In our test, InAs, InSb and black phosphorus, whose calculated gaps are under 0.1 eV, came within 13% of their measured conductivities. Cu, TiC and θ-TaN came within 15% of the lattice's part in published calculations that have that scattering, but W was 4 times as high. Al was about 2 to 3.5 times as high as published even without it.", "The strongest bonds set the cubic forces' share, which says little of a loosely held atom.", "The carriers' medians are weighted by the heat that each mode carries, and that of the free path needn't be the product of the other two. These medians follow whichever modes still carry the heat, so more scattering can raise them.", "Branches are counted from the lowest at each wavevector.", "The phonons' mesh has 9,261 wavevectors, and a listed mode's share of the heat is that of all its equivalent wavevectors together. The modes nearest Γ also stand for the longer waves that the mesh misses, so their shares, and those of the lowest frequencies, depend on the mesh. The four-phonon rates are sampled at random, so the lifetime and share of a mode that is scattered mostly that way can be far off.", "Tunnelling between branches is in the conductivity, and is left out of the shares of the heat and of the medians. Tunnelling isn't calculated again for any figure in grains, with one isotope or without four-phonon scattering.", "The grains' walls are taken to scatter every phonon.", "The heat capacity and the diffusivity too are the vibrations' alone.", "The supercells' electrons are smeared by 0.2 eV, which weakens any anomaly that comes from the Fermi surface.", "Wavevectors q are in the reciprocal axes of the conventional cell."], "structure": {"cell": {"a": 3.204}, "sites": [["Rh", "1a", 0, 0, 0], ["In", "1b", 0.5, 0.5, 0.5]], "relaxed_in": "r²SCAN", "starting_structure": "a measured one from the Crystallography Open Database"}, "values": {"conductivity_W_per_m_K": 9.4, "isotopically_pure_conductivity_W_per_m_K": 9.4, "conductivity_in_100_nm_grains_W_per_m_K": 7.5, "lattice_thermal_diffusivity_mm2_per_s": 3.9, "isochoric_heat_capacity_MJ_per_m3_K": 2.42, "heat_carriers": {"median_free_path_nm": 10, "median_speed_km_per_s": 2.0, "median_lifetime_ps": 5.3, "percent_of_heat_capacity_that_carries_half_the_heat": 9.5}, "frequency_below_which_heat_is_carried_cm-1": {"50%": 100, "90%": 156}, "percent_of_heat_by_frequency_cm-1": {"0 to 20": 4, "20 to 40": 13, "40 to 60": 12, "60 to 80": 9, "80 to 100": 13, "100 to 120": 17, "120 to 140": 16, "140 to 160": 10, "160 to 180": 6, "over 180": 2}, "percent_of_heat_by_branch": {"1": 27, "2": 18, "3": 34, "4": 13, "5": 8, "6": 0}, "modes_that_carry_the_most_heat": [{"branch": 3, "at": "q = (1/21, 0, 0)", "equivalent_wavevectors": 6, "frequency_cm-1": 20, "speed_km_per_s": 4.1, "lifetime_ps": 170, "percent_of_heat": 4.7}, {"branch": 3, "at": "q = (1/21, 1/21, 0)", "equivalent_wavevectors": 12, "frequency_cm-1": 34, "speed_km_per_s": 4.8, "lifetime_ps": 37, "percent_of_heat": 2.4}, {"branch": 3, "at": "q = (2/21, 1/21, 0)", "equivalent_wavevectors": 24, "frequency_cm-1": 51, "speed_km_per_s": 4.6, "lifetime_ps": 15, "percent_of_heat": 1.4}, {"branch": 1, "at": "q = (2/21, 1/21, 0)", "equivalent_wavevectors": 24, "frequency_cm-1": 19, "speed_km_per_s": 3.6, "lifetime_ps": 24, "percent_of_heat": 1.4}, {"branch": 3, "at": "q = (2/21, 0, 0)", "equivalent_wavevectors": 6, "frequency_cm-1": 41, "speed_km_per_s": 4.2, "lifetime_ps": 44, "percent_of_heat": 0.9}, {"branch": 3, "at": "q = (2/21, 1/21, 1/21)", "equivalent_wavevectors": 24, "frequency_cm-1": 58, "speed_km_per_s": 4.6, "lifetime_ps": 9.1, "percent_of_heat": 0.8}, {"branch": 3, "at": "q = (1/21, 1/21, 1/21)", "equivalent_wavevectors": 8, "frequency_cm-1": 43, "speed_km_per_s": 4.9, "lifetime_ps": 21, "percent_of_heat": 0.8}, {"branch": 1, "at": "q = (1/7, 2/21, 1/21)", "equivalent_wavevectors": 48, "frequency_cm-1": 32, "speed_km_per_s": 2.7, "lifetime_ps": 13, "percent_of_heat": 0.8}], "heat_capacity_weighted_anharmonic_linewidth_percent_of_frequency": 1.4, "cubic_forces_at_classical_thermal_displacements_percent_of_harmonic": 18, "four_phonon_percent_of_heat_carrying_phonons_scattering": 15, "tunnelling_percent_of_conductivity": 1}, "ground_state": {"method": "r²SCAN", "program": "dft", "energy_above_hull_meV_per_atom": 0, "magnetic_order": "none"}, "notes_on_the_results": {"notes": ["The conductivity would be 29% higher without four-phonon scattering, and 9% lower in the relaxation-time approximation.", "Our own correction for the longest sound waves, which phono3py's mesh samples poorly, gives 4% of the conductivity.", "A separate calculation of its harmonic spectrum, by frozen waves, found no imaginary mode at its own wavevectors."]}, "run_times": {"this_property": ["Drawing of randomly displaced supercells: 1 s on 4 vCPUs (Intel Xeon).", "r²SCAN single point, 74 runs: from 10 s (18 atoms, 60 k-points) to 2.1 min (30 atoms, 100 k-points) on 16 vCPUs, summing to 33 min.", "r²SCAN single point, 2 runs (16 atoms, 72 k-points): 22 to 48 s each on 4 vCPUs.", "phono3py and FourPhonon, phonon Boltzmann transport with three-phonon scattering and randomly sampled four-phonon processes, after a fit of force constants to given forces (2 atoms, 9,261 three-phonon q-points): 2.5 min on 16 vCPUs (Intel Xeon).", "Together these used 9.6 vCPU-hours."]}}